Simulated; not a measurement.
{"formula": "La3CoWO6S3", "space_group": "P6_3/m", "property": "point defect", "of": {"defect": "W vacancy"}, "method": {"name": "r²SCAN supercell at one k-point, searched from several starting structures in PBEsol, corrected for its size, and set against HSE06's band edges", "program": "VASP 6.6.1, with our DFT code for the band edges and the permittivity, and pydefect 0.10.1 for the correction", "known_error": "This sort of defect wasn't checked systematically, but donors' levels deeper than 0.1 eV were 0.4 eV from measured ones on average, and anion vacancies' 0.6 eV, and localised holes were up to 0.8 eV too deep; formation energies were 0.5 eV off for Schottky and Frenkel pairs, nearly all in halides, and a like calculation of neutral oxygen vacancies was 0.8 eV off."}, "notes": ["Charges from +2 to −6 were calculated, in a supercell of 84 atoms whose images lie 10.9 Å apart. There, at one mean-value k-point, away from Γ, VASP relaxed 24 defect structures with PBEsol, and then, with r²SCAN, the best at each charge that the defect held. A relaxation stops, often at its first step in the second functional, once it is predicted to gain under 4 meV more in the first or 8 meV in the second, and that gain is counted. One that runs out of steps may have up to 50 meV left. The size correction (after Kumagai and Oba) uses a static permittivity of 22 to 25 by axis.", "O₂ is taken as no richer than at 1000 K and 1 bar, and all else is at 0 K.", "The remaining notes are on the crystal's structure and ground state.", "The gap in r²SCAN is typically 20 to 30% too narrow, by our tests."], "caution": "Some of these results are doubtful; see the notes after them.", "structure": {"cell": {"a": 9.385, "c": 5.539}, "sites": [["La", "6h", 0.4055, 0.09, 0.25], ["Co", "2b", 0, 0, 0], ["W", "2c", "1/3", "2/3", 0.25], ["O", "12i", 0.1626, 0.5265, 0.0259], ["S", "6h", 0.0441, 0.8318, 0.25]], "relaxed_in": "r²SCAN", "starting_structure": "a calculated one from the Alexandria database"}, "values": {"host_band_gap_eV": 1.98, "stable_charges": null, "transition_levels": [{"charges": "-4/-5", "above_valence_band_eV": null, "below_conduction_band_eV": null}, {"charges": "-5/-6", "above_valence_band_eV": 1.17, "below_conduction_band_eV": 0.8, "kind": "hole localised at the defect"}], "formation_energy_with_fermi_level_at_valence_band_top_eV": {"-2": 10.81, "-4": null, "-5": 11.62, "-6": 12.79}, "formation_energy_with_fermi_level_in_mid_gap_eV": 6.68, "growth_for_these_energies": {"favours_the_defect": "most", "chemical_potentials_from_elements_at_0_K_eV": {"W": -3.37}, "in_equilibrium_with": ["solid Co₃S₄ from the Materials Project", "solid La₂O₂S from the Materials Project", "solid CoS₂ from the Materials Project", "solid La₂O₂(SO₄) from the Materials Project"]}, "opposite_growth": {"chemical_potentials_from_elements_at_0_K_eV": {"W": -0.6}, "in_equilibrium_with": ["elemental Co", "solid WS₂ from the Materials Project", "solid La₂O₂S from the Materials Project", "solid La₂WO₆ from the Materials Project"], "adds_to_formation_energy_eV": 2.77}, "unpaired_electrons": {"-5": 1, "-6": 0}, "capture_of_a_carrier": {"charge_before": -5, "captures": "electron", "zero_phonon_line_eV": 0.8, "relaxation_energy_eV": 0.35, "mean_phonon_energy_meV": 35, "huang_rhys_factor": 10.1, "classical_barrier_to_nonradiative_capture_eV": 0.14, "emission_peak_if_radiative_eV": 0.45, "emission_width_at_300_K_eV": 0.34}}, "ground_state": {"method": "r²SCAN", "program": "our DFT code", "energy_above_hull_meV_per_atom": 0, "magnetic_order": "none"}, "notes_on_the_results": {"notes": ["Aligned by the mean electrostatic potential, HSE06's valence-band top lies 0.27 eV below r²SCAN's, and its conduction-band bottom 0.44 eV above r²SCAN's, whose gap is 1.26 eV with the supercell's settings. These values leave out spin–orbit coupling, which hardly changes the ground state's gap. Unless it is said below, a deep level stays put while those edges move, so its depth changes by that edge's shift.", "At the level (−5/−6) the hole is localised on a pair of Co that were 2.78 Å apart. Its energy is taken from the orbital that it empties, in the distorted cell with that orbital filled, since r²SCAN would spread it out, and moves with the valence-band top from r²SCAN to HSE06. It isn't known whether the defect can turn positive.", "At a charge of −6, its 6 nearest O (at first 1.93 Å away) move about 0.4 Å outwards. At a charge of −2, one O atom nearby moves 1.3 Å towards the site, and then has 2 O at 1.48 Å. At a charge of −5 the defect has the localised hole. It is shared by two Co, which close from 2.78 to 2.57 Å and hold 35% of its orbital each.", "At a charge of −4 it or the atoms near it can rearrange, but the best such structure that was found misses being stable by 0.42 eV where it comes nearest: its 6 nearest O (at first 1.93 Å away) move by up to 0.4 Å outwards and 0.1 Å inwards, and two O have formed a bond of 1.47 Å.", "At a charge of −5 the defect can capture an electron from the conduction-band bottom, which frees 0.80 eV. The atoms then move, by 2.0 amu^½ Å in mass-weighted distance, and give 0.35 eV to phonons, so the emission peaks at 0.45 eV. Of that relaxation, 0.09 eV is the correction for the cell's size, mostly for the ions' polarisation beyond it. The motion and its forces are only those within the cell. By the forces that set off that motion, the phonons' mean energy is 35 meV, and so the Huang–Rhys factor is 10. That makes the band 0.26 eV wide at half its height in the cold, and 0.34 eV at 300 K. The two states' parabolas cross 0.14 eV up, which is the classical barrier to capture without light. Any error in HSE06's gap passes into these energies. Stiff modes rule the phonons' mean energy, so the Huang–Rhys factor is a lower bound. In our tests in GaN, this method's emission peaks were 0.15 to 0.9 eV too low.", "At a charge of −4 or above, the vacancy's holes can bond the anions around it in many ways. So further starting structures brought those anions together, or moved one towards the empty site. The most promising new structures, if any, were also relaxed in r²SCAN, and count where it finds them clearly lower. A still lower one isn't ruled out. At a charge of −6 the correction for the cell's size is 3.6 eV. It takes the charge as a point, and hasn't been tested here at so high a charge, so what rests on that state is less sure than usual.", "These further numbers aren't settled. By r²SCAN's own states, at −2, −4 and −6, without the trapped one, (−2/−4) lies 0.48 eV above the valence-band top, and (−4/−6) lies 0.51 eV above the valence-band top. With a calculated band mass of 4.6 free-electron masses, a hydrogen-like model would bind the hole at a charge of −1 by roughly 0.48 eV, though it doesn't hold for so tight an orbit.", "At a charge of 0 no state was found that holds the hole tightly, but it may well trap itself on Co, so that charge's energy and levels aren't settled. At a charge of −1 no state was found that holds the hole tightly, but it may well trap itself on Co, so that charge's energy and levels aren't settled. By this method a hole also traps itself in the perfect crystal, by 0.32 eV, so no more than the rest of its depth binds it to the defect. Whether a charge more positive than −4 is stable isn't known, since that turns on an energy that this method can't give.", "These numbers aren't settled, and are only for information. The charges that came out stable are 0, −1, −2, −5 and −6. With the Fermi level at the valence-band top, the formation energy came out at 10.51 eV or less at a charge of 0, 10.61 eV or less at −1 and 11.37 eV or less at −4. A bound isn't a run's energy, but that of the next charge with a weakly bound carrier added. Counted from the valence-band top, the runs put the level (−2/−5) at 0.27 eV.", "The size correction reaches 3.6 eV, so the energy at a charge of −6 is less sure. Only the nearest neighbours are listed, so longer bonds may be left out. The host's Co may turn high-spin beside a defect, which wasn't sought, so lower states may have been missed. HSE06 may make the gap of a non-magnetic compound of Co far too wide, as it does pyrite's by over 1 eV, so levels may lie nearer one edge or both than is given. The edges' error also passes into the formation energies of charged states, and of those with a shallow or localised carrier."]}, "run_times": {"this_property": ["Our DFT code, HSE06 single point with band energies (28 atoms, 45 k-points, bands at 3 k-points): 6.4 min on 16 vCPUs (AMD EPYC).", "Our DFT code, r²SCAN single point with band energies (28 atoms, 54 k-points, bands at 4 k-points): 25 s on 4 vCPUs (AMD EPYC).", "Our DFT code, r²SCAN DFPT Γ-point phonons, permittivity and Born charges with their ground state (28 atoms, 96 k-points, further k-points of its own for the field's response): 2.5 min on 16 vCPUs (AMD EPYC).", "pydefect, finite-size charge corrections, 30 runs: 2 to 5 s each on 4 vCPUs, summing to 74 s.", "Its runs, timed or not, include those on the perfect crystal, and any on an element, but not those behind its hull of competing phases."]}}